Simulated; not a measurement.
{"formula": "Pb2ScUS6", "space_group": "P2_1/c", "property": "refractive index and optical absorption", "method": {"name": "r²SCAN by independent particles, moved to HSE06's gap, without excitons, local fields, phonons or spin–orbit coupling", "program": "dft", "known_error": "We have no test on magnets, and in our tests on 54 other crystals with direct gaps over 1.2 eV, it missed the refractive index measured below the gap by 3% on average."}, "notes": ["Spin–orbit coupling, which is left out, splits a partly filled f shell, and may change the gap and this spectrum markedly.", "The onsets share the error of HSE06's gap. We have no test on such magnets, and in our tests on four magnetic dioxides of actinides HSE06 missed the measured gap by 0.3 eV on average.", "The remaining notes are on the crystal's structure and ground state.", "A partly filled 5f shell has several states in r²SCAN, and a calculation can end in one that is up to 0.1 eV per atom above the lowest, with another gap and another ranking of the magnetic orders.", "The ground state's moments on uranium are the spins alone, without the orbital moments that spin–orbit coupling brings. The real moments on uranium, and their order, may be quite different, or they may vanish.", "r²SCAN puts the filled 5f levels of uranium too high and the empty ones too low, so the real gap may be much wider than r²SCAN's.", "With spin–orbit coupling a gap in r²SCAN is usually too narrow, so it needn't be nearer the real one than the gap without.", "r²SCAN can choose the wrong magnetic order, or give one to a crystal that really has none."], "caution": "Some of these results are doubtful; see the notes after them.", "structure": {"cell": {"a": 6.812, "b": 7.21, "c": 11.965, "beta": 124.16}, "sites": [["Pb", "4e", 0.2248, 0.0717, 0.7463], ["Sc", "2a", 0, 0, 0], ["U", "2d", 0.5, 0, 0.5], ["S", "4e", 0.1339, 0.1956, 0.4468], ["S", "4e", 0.2527, 0.6936, 0.4433], ["S", "4e", 0.3596, 0.0269, 0.2474]], "relaxed_in": "r²SCAN", "starting_structure": "a calculated one from the Alexandria database"}, "values": {"refractive_index_at_long_wavelengths": 2.91, "electronic_permittivity": 8.47, "refractive_index_at_589_nm": 3.41, "refractive_index_at_589_nm_by_polarisation": {"at 16° from a": 3.35, "at 50° from c": 3.38, "along b": 3.5}, "birefringence_at_long_wavelengths": 0.046, "birefringence_at_589_nm": 0.158, "abbe_number": null, "onset_of_direct_absorption_at_1_per_μm_eV": 2.16, "onset_above_band_gap_eV": 0.26, "onset_of_direct_absorption_at_10_per_μm_eV": 2.43, "direct_absorption_at_589_nm_per_μm": 0.54, "efficiency_of_an_ideal_solar_cell_0.5_μm_thick_by_direct_absorption_percent": 17.4}, "ground_state": {"method": "r²SCAN", "program": "dft", "energy_above_hull_meV_per_atom": 18, "magnetic_order": "antiferromagnetic"}, "notes_on_the_results": {"notes": ["Every transition is moved up by 0.70 eV, which makes the least direct gap 1.95 eV, as in HSE06. The band gap in HSE06 is 1.90 eV, and without phonons nothing is absorbed between the two.", "The transition across r²SCAN's least direct gap is forbidden or nearly so: its Kane energy 2|p|²/m is under 0.01 eV. The first transition at that point whose mean Kane energy is 1 eV or more lies 1.35 eV higher.", "Some polarisation reaches 1 per μm at 2.10 eV, and at 2.22 eV all of them do, a spread of 0.11 eV. The first polarisation lies along b and the last at 14° from a, 90° apart.", "Up to 9 eV, the mean ε₂, smoothed by 0.1 eV, has a peak of 13 at 5.3 eV.", "Light of 589 nm lies above the direct gap, so the index there is the real part of a complex one, which we haven't tested and which can change fast with the wavelength. The mean index rises by 0.2913 from 656 to 486 nm, for an Abbe number of 8.3, which doesn't count, since the crystal absorbs at or near those wavelengths.", "Sunlight (AM1.5G) offers 16.9 mA/cm² above the band gap of 1.90 eV, of which a film 500 nm thick on a mirror, with no reflection at its front, absorbs 11.9 by direct transitions. With only the radiative loss of a perfect absorber with that gap, a film's efficiency would be 17.4%.", "In a magnet one shift for all transitions is crude, and those within an ion's own shell, which colour many such crystals, are missing. With Pb and uranium, spin–orbit coupling could lower the edge by anything from almost nothing to about 1.2 eV, and no value from this spectrum is corrected for that. If p, d or f levels of Pb and uranium form a band edge, spin–orbit coupling mixes them, which can brighten a weak or forbidden transition, though not one that parity forbids, and can shrink the spread between polarisations. r²SCAN misplaces the f levels of uranium, so the transitions from or to them are unreliable.", "The remaining notes are on the crystal's structure and ground state.", "The ground state's band edges weren't searched for again with spin–orbit coupling, so its gap with that may be too wide."]}, "run_times": {"this_property": ["HSE06 single point with band energies, 2 runs (40 atoms, 9 k-points, bands at 8 k-points, spin-polarised): 10 to 14 min each on 32 vCPUs (AMD EPYC).", "PBEsol+U single point, 2 runs (40 atoms, 4 k-points, spin-polarised): 26 to 63 s each on 4 vCPUs (AMD EPYC).", "PBEsol+U search for the lowest filling of the orbitals (40 atoms, 4 k-points, spin-polarised, light settings): 1.9 min on 4 vCPUs (AMD EPYC).", "r²SCAN single point with independent-particle optics, 2 runs (40 atoms, 48 k-points, spin-polarised): 3.3 min (1 k-point for the optics, 127 empty bands) and 55 min (245 empty bands, k·p interpolation between the k-points) on 16 vCPUs.", "Together these used 29 vCPU-hours."]}}